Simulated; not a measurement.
{"material": "LaSi on InGaAs₂(110)", "family": "semiconductors under one contact", "design": {"semiconductor": "InGaAs2", "face": "(110)", "contact": "LaSi"}, "name": "LaSi on InGaAs₂(110)", "semiconductor": "InGaAs2", "semiconductor_face": "(110)", "contact": "LaSi", "contact_structure": "FeB type", "contact_space_group": "Pnma", "spin": "none, so any magnetic order is left out", "terminating_element": null, "segregated_element": null, "method": "Periodic cells of alternating semiconductor and contact, each with two interfaces and its own orientation of the contact, which takes the strain. The learned potential PET-MAD chose each cell's endings and arrangement. Our DFT code then relaxed all but the semiconductor's middle in r²SCAN (PAW, 480 eV). A barrier joins r²SCAN's Fermi level to the bulk's HSE06 band edges through the electrostatic potential in that middle, with spin–orbit coupling in the valence edge. It and the interface energy are means of the cell's two interfaces. The interface energy is against the bulk semiconductor and the strained contact, whose strain energy is the learned potential's, at the chemical potentials given, which are in the middle of any range that is left free, and against the pure element for any added atoms. That with no reservoir has each cell at the potentials that favour it least, of those that the two crystals allow with the difference between the two mixed elements held as given. A relaxation has settled once its forces are under 0.12 eV/Å and the next step promises under 0.03 eV, or once they are under 0.35 eV/Å and two steps have gained under 0.03 eV.", "check_against_measurements": {"summary": "The calculated electron barriers were compared with 84 published values, for cleanly laid metals and a few silicides on 16 semiconductors, and their difference between two semiconductors under one contact was 0.42 eV off (root mean square), or 0.38 eV without two partly finished cases. Diamond, SiC, GaN and ZnO were then set aside, as their barriers had been 0.6 to 1.2 eV off in separate checks of changing the contact, and on the other eleven it was 0.30 eV off, against 0.58 eV for predicting none, with barriers that were 0.16 eV too low on average, and nearly 0.4 eV on ZnS, ZnTe and CdTe. The difference between two contacts on one III–V crystal was worse than predicting none, and so was that between two nitrides or other such compounds on Si or Ge. On Ge, counting a later comparison, six of the seven contacts that were calculated under 0.35 eV measure 0.49 to 0.60. The ordered alloys, InAs, GaSb, AlSb, AlP, BP, BAs, BeTe, CdSe, the polar faces of CdS, compound contacts on any of these but Si and Ge, hole barriers, interface energies and the effect of changing the face are unchecked.", "properties": {"electron barrier": {"bar": "missed, with an error in a change of 0.42 eV, against a bar of 0.40 and 1.50 for predicting no change, once two partly finished cases are counted", "least_change_taken_as_resolved": "0.45 eV"}}, "failed": {"a barrier's change between two contacts on one III–V crystal": "an error in a change of 0.22 eV, against a bar of 0.40 and 0.17 for predicting no change", "a barrier's change between two nitrides or other such compounds on Si or Ge": "an error in a change of 0.36 eV, against a bar of 0.40 and 0.26 for predicting no change"}}, "notes": ["arsenic's chemical potential is against its layers as r²SCAN relaxed them, which lie much further apart than in grey arsenic", "every interface is clean and at 0 K; the search lets the outer 3 to 4 Å of each crystal mix, which for a reactive metal can take up most or all of the contact, as that may be only 11 Å thick", "the search is short and can miss the lowest arrangement, and the barriers have no image lowering or band bending", "the k-mesh is shifted to leave out the zone's centre, so states at a band's very edge aren't sampled; a negative barrier means that the Fermi level lies in the band, and its size is rough", "VASP supplied the band edges' small steps from the k-mesh to the true extrema, and the spin–orbit shift", "the two mixed elements' chemical potentials differ as the energies of formation of InAs and GaAs do, or as nearly as the contact allows", "InGaAs₂ is an ordered crystal, which stands for the alloy with equal parts"], "caution": "Some of these results are doubtful; see the notes after them.", "electron_barrier_eV": -0.07, "hole_barrier_eV": 0.59, "hse06_band_gap_eV": 0.52, "interface_energy_J_per_m2": -0.54, "interface_energy_with_no_reservoir_J_per_m2": 0.18, "values_are": "means over the cells", "cells_without_a_result": 0, "barrier_standard_error_eV": 0.11, "barrier_standard_error_is": "from the difference between a cell's two interfaces", "chemical_potentials_against_the_elements_eV": {"In": -0.36, "Ga": -0.49, "As": -0.36, "La": -0.8, "Si": -0.8}, "cells": [{"contact_face": "(010)", "contact_strains_percent": [-2.2, -2.5], "area_angstrom2": 49.2, "formula": "As27Ga12In13La15Si11", "electron_barrier_eV": 0.06, "hole_barrier_eV": 0.46, "interface_energy_J_per_m2": -0.72, "rough_electron_barriers_at_the_semiconductors_upper_and_lower_faces_from_the_field_in_its_middle_eV": [0.16, -0.04], "k_mesh": [4, 4, 1], "largest_force_eV_per_angstrom": 0.078, "relaxation_settled": true, "thickest_mixed_layer_angstrom": 4.4, "contact_atoms": 26, "contact_atoms_over_3.6_angstrom_from_the_semiconductors": 11, "structure_from_the_learned_potential": {"lattice_angstrom": [[0.0, 5.92, 0.0], [-8.308, 0.0, 0.0], [1.49, 1.516, 40.673]], "species": ["Si", "Si", "La", "La", "Si", "As", "As", "La", "In", "La", "As", "In", "As", "La", "As", "Ga", "Ga", "As", "As", "In", "In", "Ga", "Ga", "As", "As", "As", "In", "As", "In", "Ga", "As", "Ga", "As", "As", "In", "As", "In", "Ga", "As", "Ga", "As", "As", "In", "As", "In", "Ga", "As", "Ga", "As", "As", "As", "In", "In", "Ga", "Ga", "As", "As", "In", "As", "La", "La", "As", "La", "La", "Si", "Si", "Si", "Si", "La", "La", "Si", "Si", "La", "La", "Si", "Si", "La", "La"], "cartesian_positions_angstrom": [[-7.118, 5.483, -18.427], [-3.248, 1.16, -18.197], [-0.114, 2.492, -17.958], [-4.435, 4.005, -17.789], [-5.499, 1.01, -17.316], [-1.808, 5.486, -17.01], [-6.341, 2.512, -15.532], [-7.439, 5.461, -15.395], [-1.824, 3.375, -15.234], [-3.578, 0.79, -14.702], [-1.19, 5.222, -13.198], [-3.678, 3.843, -12.964], [-5.871, 5.364, -12.754], [-7.795, 2.647, -12.611], [-2.568, 1.806, -11.721], [-8.113, 5.982, -11.139], [-4.734, 0.729, -10.932], [-8.178, 4.324, -9.36], [-4.249, 4.767, -9.3], [-5.996, 2.747, -9.506], [-2.2, 3.106, -9.406], [-8.283, 5.897, -7.285], [-4.161, 5.96, -7.192], [-2.07, 1.392, -7.356], [-6.232, 1.378, -7.27], [-4.154, 4.557, -5.193], [-6.231, 2.96, -5.193], [-8.308, 4.557, -5.193], [-2.077, 2.96, -5.193], [-4.154, 0.0, -3.116], [-6.231, 1.363, -3.116], [-8.308, 0.0, -3.116], [-2.077, 1.363, -3.116], [-4.154, 4.557, -1.038], [-6.231, 2.96, -1.038], [-8.308, 4.557, -1.038], [-2.077, 2.96, -1.038], [-4.154, 0.0, 1.038], [-6.231, 1.363, 1.038], [-8.308, 0.0, 1.038], [-2.077, 1.363, 1.038], [-4.154, 4.557, 3.116], [-6.231, 2.96, 3.116], [-8.308, 4.557, 3.116], [-2.077, 2.96, 3.116], [-4.154, 0.0, 5.193], [-6.231, 1.363, 5.193], [-8.308, 0.0, 5.193], [-2.077, 1.363, 5.193], [-0.033, 4.498, 7.15], [-4.119, 4.538, 7.322], [-6.214, 2.99, 7.225], [-2.082, 2.813, 7.42], [-8.188, 5.766, 9.176], [-4.151, 5.862, 9.414], [-6.243, 1.574, 9.46], [-1.976, 1.227, 9.646], [-7.07, 3.888, 10.807], [-4.834, 5.161, 11.82], [-3.913, 2.269, 11.86], [-8.094, 0.947, 12.073], [-1.11, 3.809, 12.462], [-2.89, 5.445, 14.275], [-6.909, 3.972, 14.28], [-1.64, 2.416, 14.358], [-5.824, 1.114, 14.469], [-1.041, 3.9, 16.325], [-5.21, 5.597, 16.355], [-8.153, 0.968, 16.391], [-3.993, 2.607, 16.36], [-5.757, 0.973, 18.395], [-1.552, 2.659, 18.388], [-6.979, 3.991, 18.417], [-2.782, 5.576, 18.385], [-1.049, 4.027, 20.487], [-5.152, 5.567, 20.393], [-8.166, 1.057, 20.53], [-3.974, 2.656, 20.306]]}, "structure_relaxed_in_r2scan": {"lattice_angstrom": [[0.0, 5.92, 0.0], [-8.308, 0.0, 0.0], [1.534, 1.585, 40.742]], "species": ["Si", "Si", "La", "La", "Si", "As", "As", "La", "In", "La", "As", "In", "As", "La", "As", "Ga", "Ga", "As", "As", "In", "In", "Ga", "Ga", "As", "As", "As", "In", "As", "In", "Ga", "As", "Ga", "As", "As", "In", "As", "In", "Ga", "As", "Ga", "As", "As", "In", "As", "In", "Ga", "As", "Ga", "As", "As", "As", "In", "In", "Ga", "Ga", "As", "As", "In", "As", "La", "La", "As", "La", "La", "Si", "Si", "Si", "Si", "La", "La", "Si", "Si", "La", "La", "Si", "Si", "La", "La"], "cartesian_positions_angstrom": [[-7.129, 5.509, -18.419], [-3.278, 1.188, -18.241], [-0.181, 2.516, -17.895], [-4.458, 4.059, -17.811], [-5.492, 1.039, -17.322], [-1.77, 5.531, -17.067], [-6.259, 2.532, -15.528], [-7.432, 5.477, -15.398], [-1.865, 3.467, -15.274], [-3.569, 0.842, -14.766], [-1.187, 5.251, -13.188], [-3.67, 3.893, -12.968], [-5.895, 5.394, -12.741], [-7.839, 2.62, -12.678], [-2.622, 1.846, -11.722], [-8.075, 6.011, -11.098], [-4.699, 0.696, -10.908], [-8.18, 4.332, -9.328], [-4.276, 4.725, -9.284], [-6.044, 2.696, -9.55], [-2.201, 3.123, -9.394], [-8.275, 5.892, -7.282], [-4.167, 5.956, -7.196], [-2.071, 1.387, -7.355], [-6.232, 1.383, -7.265], [-4.154, 4.557, -5.193], [-6.231, 2.96, -5.193], [-8.308, 4.557, -5.193], [-2.077, 2.96, -5.193], [-4.154, 0.0, -3.116], [-6.231, 1.363, -3.116], [-8.308, 0.0, -3.116], [-2.077, 1.363, -3.116], [-4.154, 4.557, -1.038], [-6.231, 2.96, -1.038], [-8.308, 4.557, -1.038], [-2.077, 2.96, -1.038], [-4.154, 0.0, 1.038], [-6.231, 1.363, 1.038], [-8.308, 0.0, 1.038], [-2.077, 1.363, 1.038], [-4.154, 4.557, 3.116], [-6.231, 2.96, 3.116], [-8.308, 4.557, 3.116], [-2.077, 2.96, 3.116], [-4.154, 0.0, 5.193], [-6.231, 1.363, 5.193], [-8.308, 0.0, 5.193], [-2.077, 1.363, 5.193], [-0.04, 4.455, 7.16], [-4.093, 4.519, 7.224], [-6.185, 2.967, 7.252], [-2.105, 2.763, 7.456], [-8.189, 5.775, 9.18], [-4.304, 5.596, 9.467], [-6.195, 1.515, 9.449], [-2.091, 1.143, 9.658], [-6.74, 4.087, 10.78], [-5.194, 5.845, 12.515], [-3.9, 2.696, 11.777], [-8.142, 1.243, 12.008], [-1.138, 4.093, 12.458], [-2.875, 5.7, 14.384], [-6.998, 4.141, 14.311], [-1.652, 2.63, 14.327], [-5.78, 1.266, 14.452], [-1.066, 4.139, 16.472], [-5.238, 5.722, 16.453], [-8.155, 1.149, 16.382], [-3.998, 2.793, 16.428], [-5.776, 1.146, 18.425], [-1.576, 2.746, 18.44], [-7.026, 4.114, 18.487], [-2.811, 5.727, 18.467], [-1.099, 4.134, 20.603], [-5.221, 5.663, 20.462], [-8.136, 1.164, 20.56], [-3.993, 2.79, 20.401]]}}, {"contact_face": "(100)", "contact_strains_percent": [3.5, -2.5], "area_angstrom2": 49.2, "formula": "As26Ga12In12La17Si12", "electron_barrier_eV": -0.17, "hole_barrier_eV": 0.69, "interface_energy_J_per_m2": -0.54, "rough_electron_barriers_at_the_semiconductors_upper_and_lower_faces_from_the_field_in_its_middle_eV": [0.14, -0.48], "k_mesh": [4, 4, 1], "largest_force_eV_per_angstrom": 0.102, "relaxation_settled": true, "thickest_mixed_layer_angstrom": 3.0, "contact_atoms": 29, "contact_atoms_over_3.6_angstrom_from_the_semiconductors": 19, "structure_from_the_learned_potential": {"lattice_angstrom": [[4.154, 5.92, 0.0], [-4.154, 5.92, 0.0], [-0.017, -5.208, 41.37]], "species": ["Si", "Si", "Si", "Si", "La", "La", "La", "La", "Ga", "Ga", "As", "As", "As", "As", "In", "In", "Ga", "Ga", "As", "As", "As", "In", "As", "In", "Ga", "As", "Ga", "As", "As", "In", "As", "In", "Ga", "As", "Ga", "As", "As", "In", "As", "In", "Ga", "As", "Ga", "As", "As", "As", "In", "In", "Ga", "Ga", "As", "As", "In", "In", "As", "La", "As", "As", "La", "La", "As", "La", "La", "Si", "Si", "Si", "Si", "La", "La", "La", "La", "Si", "Si", "Si", "Si", "La", "La", "La", "La"], "cartesian_positions_angstrom": [[0.01, 10.199, -15.903], [0.01, 4.279, -15.902], [2.09, 8.858, -15.37], [-2.064, 8.858, -15.37], [2.086, 5.868, -14.178], [-2.068, 5.868, -14.178], [0.013, 2.951, -13.014], [0.013, 8.872, -13.014], [0.014, 5.746, -11.584], [0.014, 11.666, -11.584], [2.092, 7.298, -11.447], [-2.063, 7.298, -11.447], [0.008, 10.495, -9.376], [0.008, 4.575, -9.376], [2.084, 8.9, -9.325], [-2.071, 8.9, -9.325], [0.003, 5.922, -7.251], [0.004, 11.841, -7.251], [-2.073, 7.279, -7.285], [2.082, 7.279, -7.284], [0.0, 10.478, -5.193], [-2.077, 8.88, -5.193], [0.0, 4.557, -5.193], [-2.077, 2.96, -5.193], [-4.154, 5.92, -3.116], [-2.077, 7.283, -3.116], [0.0, 5.92, -3.116], [2.077, 7.283, -3.116], [0.0, 10.478, -1.038], [-2.077, 8.88, -1.038], [0.0, 4.557, -1.038], [-2.077, 2.96, -1.038], [-4.154, 5.92, 1.038], [-2.077, 7.283, 1.038], [0.0, 5.92, 1.038], [2.077, 7.283, 1.038], [0.0, 10.478, 3.116], [-2.077, 8.88, 3.116], [0.0, 4.557, 3.116], [-2.077, 2.96, 3.116], [-4.154, 5.92, 5.193], [-2.077, 7.283, 5.193], [0.0, 5.92, 5.193], [2.077, 7.283, 5.193], [-0.002, 10.391, 7.164], [-0.002, 4.585, 7.31], [-2.132, 8.835, 7.311], [2.126, 8.835, 7.311], [0.001, 11.608, 9.229], [-0.004, 5.916, 9.427], [2.037, 7.354, 9.51], [-2.044, 7.357, 9.511], [1.51, 9.395, 11.295], [-1.524, 9.382, 11.309], [-0.009, 4.432, 11.45], [-0.011, 1.07, 11.881], [1.991, 7.852, 13.697], [-2.019, 7.848, 13.702], [1.512, 4.866, 14.176], [-1.535, 4.862, 14.181], [-0.013, 10.963, 14.901], [-0.009, 8.116, 15.859], [-0.01, 1.917, 15.928], [-0.008, 5.045, 17.004], [-0.008, 10.914, 17.266], [-2.001, 3.676, 17.648], [1.985, 3.673, 17.652], [2.045, 6.599, 18.927], [-2.062, 6.598, 18.928], [-0.006, 3.639, 20.059], [-0.005, 9.531, 20.056], [-0.007, 0.689, 21.294], [-0.007, 6.615, 21.302], [2.071, 7.936, 21.83], [-2.088, 7.936, 21.831], [2.072, 5.01, 23.069], [-2.085, 5.01, 23.069], [-0.006, 2.058, 24.24], [-0.006, 7.981, 24.236]]}, "structure_relaxed_in_r2scan": {"lattice_angstrom": [[4.154, 5.92, 0.0], [-4.154, 5.92, 0.0], [-0.02, -5.176, 41.461]], "species": ["Si", "Si", "Si", "Si", "La", "La", "La", "La", "Ga", "Ga", "As", "As", "As", "As", "In", "In", "Ga", "Ga", "As", "As", "As", "In", "As", "In", "Ga", "As", "Ga", "As", "As", "In", "As", "In", "Ga", "As", "Ga", "As", "As", "In", "As", "In", "Ga", "As", "Ga", "As", "As", "As", "In", "In", "Ga", "Ga", "As", "As", "In", "In", "As", "La", "As", "As", "La", "La", "As", "La", "La", "Si", "Si", "Si", "Si", "La", "La", "La", "La", "Si", "Si", "Si", "Si", "La", "La", "La", "La"], "cartesian_positions_angstrom": [[0.008, 10.152, -15.888], [0.008, 4.23, -15.889], [2.086, 8.793, -15.381], [-2.068, 8.793, -15.381], [2.086, 5.836, -14.184], [-2.071, 5.836, -14.184], [0.008, 2.995, -12.975], [0.008, 8.914, -12.975], [0.008, 5.769, -11.564], [0.008, 11.689, -11.562], [2.085, 7.321, -11.42], [-2.07, 7.321, -11.42], [0.006, 10.515, -9.35], [0.006, 4.595, -9.351], [2.083, 8.915, -9.315], [-2.072, 8.915, -9.315], [0.003, 5.924, -7.256], [0.003, 11.843, -7.256], [-2.074, 7.28, -7.272], [2.081, 7.28, -7.272], [0.0, 10.478, -5.193], [-2.077, 8.88, -5.193], [0.0, 4.557, -5.193], [-2.077, 2.96, -5.193], [-4.154, 5.92, -3.116], [-2.077, 7.283, -3.116], [0.0, 5.92, -3.116], [2.077, 7.283, -3.116], [0.0, 10.478, -1.038], [-2.077, 8.88, -1.038], [0.0, 4.557, -1.038], [-2.077, 2.96, -1.038], [-4.154, 5.92, 1.038], [-2.077, 7.283, 1.038], [0.0, 5.92, 1.038], [2.077, 7.283, 1.038], [0.0, 10.478, 3.116], [-2.077, 8.88, 3.116], [0.0, 4.557, 3.116], [-2.077, 2.96, 3.116], [-4.154, 5.92, 5.193], [-2.077, 7.283, 5.193], [0.0, 5.92, 5.193], [2.077, 7.283, 5.193], [-0.003, 10.393, 7.112], [-0.003, 4.595, 7.299], [-2.12, 8.842, 7.318], [2.113, 8.842, 7.318], [-0.005, 11.503, 9.266], [-0.006, 5.952, 9.412], [2.024, 7.365, 9.498], [-2.037, 7.365, 9.499], [1.493, 9.342, 11.293], [-1.51, 9.342, 11.296], [-0.011, 4.437, 11.398], [-0.01, 0.971, 11.86], [1.992, 7.838, 13.687], [-2.015, 7.839, 13.689], [1.526, 4.853, 14.168], [-1.551, 4.853, 14.168], [-0.012, 10.99, 14.885], [-0.011, 8.136, 15.896], [-0.012, 1.941, 15.927], [-0.011, 4.99, 17.014], [-0.009, 10.902, 17.242], [-2.023, 3.688, 17.645], [2.001, 3.688, 17.645], [2.048, 6.637, 18.926], [-2.07, 6.639, 18.927], [-0.011, 3.662, 20.072], [-0.011, 9.562, 20.076], [-0.011, 0.682, 21.321], [-0.01, 6.62, 21.323], [2.071, 7.966, 21.848], [-2.092, 7.965, 21.848], [2.068, 5.021, 23.105], [-2.09, 5.021, 23.105], [-0.012, 2.048, 24.304], [-0.011, 7.967, 24.301]]}}, {"contact_face": "(100)", "contact_strains_percent": [4.3, -3.1], "area_angstrom2": 73.8, "formula": "As39Ga18In17La25Si18", "electron_barrier_eV": -0.09, "hole_barrier_eV": 0.61, "interface_energy_J_per_m2": -0.37, "depth_of_the_deepest_atom_whose_bonding_differs_from_the_bulks_angstrom": 4.0, "k_mesh": [4, 4, 1], "largest_force_eV_per_angstrom": 0.093, "relaxation_settled": true, "thickest_mixed_layer_angstrom": 1.9, "contact_atoms": 43, "contact_atoms_over_3.6_angstrom_from_the_semiconductors": 30, "structure_from_the_learned_potential": {"lattice_angstrom": [[4.154, 5.92, 0.0], [-8.308, 5.92, 0.0], [-2.643, 4.32, 41.03]], "species": ["Si", "Si", "Si", "Si", "Si", "Si", "La", "La", "La", "La", "La", "La", "As", "As", "As", "Ga", "As", "As", "La", "In", "In", "Ga", "As", "Ga", "Ga", "As", "As", "As", "In", "As", "In", "As", "In", "Ga", "As", "Ga", "As", "Ga", "As", "As", "In", "As", "In", "As", "In", "Ga", "As", "Ga", "As", "Ga", "As", "As", "In", "As", "In", "As", "In", "Ga", "As", "Ga", "As", "Ga", "As", "As", "As", "As", "In", "In", "In", "Ga", "Ga", "As", "As", "As", "Ga", "As", "As", "In", "In", "In", "As", "Ga", "As", "Ga", "As", "As", "As", "La", "La", "La", "La", "La", "La", "Si", "Si", "Si", "Si", "Si", "Si", "La", "La", "La", "La", "La", "La", "Si", "Si", "Si", "Si", "Si", "Si", "La", "La", "La", "La", "La", "La"], "cartesian_positions_angstrom": [[-2.933, 4.23, -15.236], [-4.299, 8.171, -15.209], [2.594, 6.168, -15.182], [-2.41, 6.648, -14.616], [-1.022, 2.653, -14.584], [-3.797, 10.584, -14.57], [0.327, 7.648, -13.65], [-5.188, 5.662, -13.65], [1.744, 3.598, -13.6], [-1.794, 4.663, -12.219], [-0.391, 0.634, -12.116], [-3.223, 8.616, -12.132], [-4.612, 3.712, -11.51], [0.978, 5.575, -11.543], [-5.92, 7.448, -11.372], [-3.882, 6.017, -10.24], [-4.217, 10.758, -9.507], [-0.154, 4.488, -9.472], [0.268, 7.602, -9.566], [-6.191, 8.998, -9.229], [-1.789, 9.964, -8.896], [-4.206, 5.908, -7.375], [-2.044, 7.389, -7.466], [-4.201, 11.876, -7.242], [0.032, 5.909, -7.144], [2.124, 7.391, -7.37], [-6.255, 7.314, -7.246], [-4.154, 4.557, -5.193], [-2.077, 8.88, -5.193], [-4.154, 10.478, -5.193], [-6.231, 8.88, -5.193], [0.0, 4.557, -5.193], [-2.077, 2.96, -5.193], [-4.154, 5.92, -3.116], [-2.077, 7.283, -3.116], [-8.308, 5.92, -3.116], [-6.231, 7.283, -3.116], [0.0, 5.92, -3.116], [2.077, 7.283, -3.116], [-4.154, 4.557, -1.038], [-2.077, 8.88, -1.038], [-4.154, 10.478, -1.038], [-6.231, 8.88, -1.038], [0.0, 4.557, -1.038], [-2.077, 2.96, -1.038], [-4.154, 5.92, 1.038], [-2.077, 7.283, 1.038], [-8.308, 5.92, 1.038], [-6.231, 7.283, 1.038], [0.0, 5.92, 1.038], [2.077, 7.283, 1.038], [-4.154, 4.557, 3.116], [-2.077, 8.88, 3.116], [-4.154, 10.478, 3.116], [-6.231, 8.88, 3.116], [0.0, 4.557, 3.116], [-2.077, 2.96, 3.116], [-4.154, 5.92, 5.193], [-2.077, 7.283, 5.193], [-8.308, 5.92, 5.193], [-6.231, 7.283, 5.193], [0.0, 5.92, 5.193], [2.077, 7.283, 5.193], [0.009, 4.508, 7.192], [-4.161, 10.477, 7.258], [-4.166, 4.566, 7.339], [-2.103, 2.965, 7.263], [-6.204, 8.844, 7.285], [-2.09, 8.88, 7.288], [-0.018, 5.95, 9.147], [-4.153, 11.846, 9.313], [2.061, 7.276, 9.338], [-2.087, 7.265, 9.376], [-6.216, 7.251, 9.391], [-4.139, 5.84, 9.513], [-0.153, 4.608, 11.157], [-4.096, 10.386, 11.326], [-6.338, 8.996, 11.328], [-1.965, 8.869, 11.444], [-2.169, 2.92, 11.45], [-4.153, 4.644, 11.774], [-0.217, 5.955, 13.197], [2.206, 6.845, 13.368], [-3.809, 11.463, 13.506], [-6.645, 7.658, 13.559], [-1.924, 7.68, 13.93], [-0.915, 3.992, 14.528], [-4.464, 6.291, 14.704], [1.992, 4.394, 15.059], [0.703, 8.585, 15.129], [-0.095, 1.547, 16.103], [-2.86, 9.525, 16.269], [-1.407, 5.769, 16.636], [-4.246, 4.607, 17.434], [-5.59, 8.487, 17.443], [1.4, 6.574, 17.512], [3.301, 5.0, 17.971], [-3.726, 7.051, 17.999], [-2.245, 3.066, 18.069], [-6.41, 6.027, 19.261], [0.578, 4.035, 19.273], [-0.849, 8.033, 19.267], [-2.947, 5.059, 20.415], [-4.328, 8.999, 20.407], [2.616, 7.011, 20.414], [-1.572, 9.959, 21.66], [1.205, 2.063, 21.664], [-0.192, 6.016, 21.662], [-2.132, 7.55, 22.184], [-3.506, 11.489, 22.187], [-0.745, 3.606, 22.18], [-4.913, 6.541, 23.442], [2.008, 4.584, 23.425], [0.619, 8.529, 23.44], [-1.499, 5.556, 24.567], [-2.868, 9.499, 24.574], [-0.105, 1.622, 24.56]]}, "structure_relaxed_in_r2scan": {"lattice_angstrom": [[4.154, 5.92, 0.0], [-8.308, 5.92, 0.0], [-2.624, 4.28, 41.163]], "species": ["Si", "Si", "Si", "Si", "Si", "Si", "La", "La", "La", "La", "La", "La", "As", "As", "As", "Ga", "As", "As", "La", "In", "In", "Ga", "As", "Ga", "Ga", "As", "As", "As", "In", "As", "In", "As", "In", "Ga", "As", "Ga", "As", "Ga", "As", "As", "In", "As", "In", "As", "In", "Ga", "As", "Ga", "As", "Ga", "As", "As", "In", "As", "In", "As", "In", "Ga", "As", "Ga", "As", "Ga", "As", "As", "As", "As", "In", "In", "In", "Ga", "Ga", "As", "As", "As", "Ga", "As", "As", "In", "In", "In", "As", "Ga", "As", "Ga", "As", "As", "As", "La", "La", "La", "La", "La", "La", "Si", "Si", "Si", "Si", "Si", "Si", "La", "La", "La", "La", "La", "La", "Si", "Si", "Si", "Si", "Si", "Si", "La", "La", "La", "La", "La", "La"], "cartesian_positions_angstrom": [[-2.956, 4.252, -15.242], [-4.332, 8.212, -15.246], [2.55, 6.201, -15.197], [-2.403, 6.684, -14.66], [-1.051, 2.712, -14.62], [-3.815, 10.632, -14.628], [0.304, 7.688, -13.596], [-5.214, 5.707, -13.66], [1.713, 3.633, -13.603], [-1.806, 4.726, -12.202], [-0.393, 0.643, -12.116], [-3.224, 8.636, -12.166], [-4.654, 3.817, -11.446], [0.983, 5.623, -11.44], [-5.946, 7.524, -11.383], [-3.929, 6.115, -10.363], [-4.231, 10.756, -9.508], [-0.146, 4.514, -9.44], [0.276, 7.701, -9.525], [-6.197, 9.007, -9.198], [-1.796, 10.018, -8.824], [-4.147, 5.872, -7.459], [-2.049, 7.341, -7.416], [-4.184, 11.882, -7.259], [0.025, 5.921, -7.129], [2.135, 7.374, -7.333], [-6.223, 7.289, -7.229], [-4.154, 4.557, -5.193], [-2.077, 8.88, -5.193], [-4.154, 10.478, -5.193], [-6.231, 8.88, -5.193], [0.0, 4.557, -5.193], [-2.077, 2.96, -5.193], [-4.154, 5.92, -3.116], [-2.077, 7.283, -3.116], [-8.308, 5.92, -3.116], [-6.231, 7.283, -3.116], [0.0, 5.92, -3.116], [2.077, 7.283, -3.116], [-4.154, 4.557, -1.038], [-2.077, 8.88, -1.038], [-4.154, 10.478, -1.038], [-6.231, 8.88, -1.038], [0.0, 4.557, -1.038], [-2.077, 2.96, -1.038], [-4.154, 5.92, 1.038], [-2.077, 7.283, 1.038], [-8.308, 5.92, 1.038], [-6.231, 7.283, 1.038], [0.0, 5.92, 1.038], [2.077, 7.283, 1.038], [-4.154, 4.557, 3.116], [-2.077, 8.88, 3.116], [-4.154, 10.478, 3.116], [-6.231, 8.88, 3.116], [0.0, 4.557, 3.116], [-2.077, 2.96, 3.116], [-4.154, 5.92, 5.193], [-2.077, 7.283, 5.193], [-8.308, 5.92, 5.193], [-6.231, 7.283, 5.193], [0.0, 5.92, 5.193], [2.077, 7.283, 5.193], [0.012, 4.506, 7.174], [-4.157, 10.484, 7.245], [-4.16, 4.58, 7.327], [-2.103, 2.961, 7.271], [-6.199, 8.845, 7.287], [-2.084, 8.886, 7.287], [-0.014, 5.944, 9.131], [-4.155, 11.848, 9.305], [2.058, 7.277, 9.332], [-2.074, 7.272, 9.36], [-6.208, 7.244, 9.371], [-4.121, 5.844, 9.512], [-0.14, 4.565, 11.103], [-4.088, 10.392, 11.282], [-6.304, 8.977, 11.329], [-1.951, 8.892, 11.428], [-2.171, 2.907, 11.476], [-4.133, 4.667, 11.759], [-0.258, 5.922, 13.125], [2.14, 6.792, 13.309], [-3.821, 11.467, 13.482], [-6.663, 7.651, 13.554], [-1.908, 7.712, 13.866], [-0.916, 4.009, 14.494], [-4.437, 6.334, 14.746], [1.996, 4.39, 15.067], [0.731, 8.57, 15.122], [-0.087, 1.572, 16.12], [-2.869, 9.567, 16.24], [-1.404, 5.785, 16.627], [-4.254, 4.583, 17.452], [-5.605, 8.451, 17.409], [1.381, 6.573, 17.507], [3.285, 5.027, 17.972], [-3.698, 7.076, 18.002], [-2.223, 3.086, 18.057], [-6.431, 6.015, 19.258], [0.551, 4.016, 19.304], [-0.875, 8.016, 19.291], [-2.958, 5.056, 20.444], [-4.339, 8.985, 20.415], [2.597, 7.004, 20.453], [-1.566, 9.965, 21.701], [1.224, 2.064, 21.7], [-0.181, 6.029, 21.711], [-2.158, 7.548, 22.221], [-3.526, 11.493, 22.221], [-0.758, 3.614, 22.216], [-4.923, 6.539, 23.513], [2.01, 4.584, 23.487], [0.612, 8.538, 23.501], [-1.484, 5.573, 24.634], [-2.852, 9.51, 24.639], [-0.086, 1.643, 24.615]]}}], "notes_on_the_results": {"notes": ["in cells 1, 2 and 3 the two interfaces together are rich in the semiconductor's anions, as the search could choose among a face's endings and add atoms; a real contact with fewer to draw on could have another barrier", "at electron barriers under 0.17 eV the Fermi level is inside r²SCAN's own conduction band, whose electrons may hold the barrier up", "in all of its cells the two crystals have mixed, so the interface isn't abrupt: the barrier there is that of the mixed layer found, and not of the contact's own crystal and face, and the interface energy includes the heat of that reaction, as far as this thin cell and short search let it go", "the search could add or remove atoms at the chemical potentials given, as if from a reservoir, and the interface energy includes what that gained; had the two crystals been their only source, with pure elements left over or the alloy's proportions shifted, the same cells would give 0.18 J/m², or less if those elements reacted in turn", "the calculated gap is 0.2 to 0.4 eV narrower than the measured one"]}, "run_times": ["structure search with the learned potential PET-MAD, 4 runs (78 to 176 atoms): 300 to 581 s each on 16 vCPUs (AMD EPYC).", "r²SCAN relaxation in our DFT code, 3 runs (78 to 117 atoms): 81 to 171 s each on 16 vCPUs (AMD EPYC).", "r²SCAN single point in our DFT code (78 atoms): 254 s on 16 vCPUs (AMD EPYC).", "r²SCAN single point in our DFT code, 2 runs (79 to 117 atoms): 79 to 209 s each on 16 vCPUs (AMD EPYC)."]}